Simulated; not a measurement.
{"material": "amorphous InGaZnO₄", "defect": "Se in place of In", "method": "These results are calculated by density functional theory, in the hybrid HSE06 unless a key names another functional. The film is modelled by 6 periodic cells, with no surface, which were chosen from 8 for a low energy and a wide gap. First the learned potential PET-MAD-S 1.6 quenched them from the melt at about 60 K/ps, with springs to keep hot anions from pairing. r²SCAN then aged each by keeping whichever of over 100 local disturbances lowered it, and r²SCAN+rVV10 relaxed it to zero stress. Plain r²SCAN then relaxed its atoms once more. Each site is a random In atom of a cell. The film only relaxes about the defect, and isn't melted or annealed with it, so an impurity that was there during growth may be bonded otherwise. Our plane-wave PAW DFT code relaxed each charge at fixed volume and spin, first in r²SCAN (500 eV) from distorted starts and from the neighbouring charges' structures, and then in HSE06 (450 eV) from the best of those, at the k-point (¼, ¼, ¼), with Γ too for the band edges. Spin–orbit coupling and zero-point motion are left out. Charged cells have Kumagai and Oba's correction, and vertical levels that of Gake et al., both in our own code, with the film's dielectric constants from perturbation theory in r²SCAN, at Γ in one to three of its cells.", "known_error": "In our tests, mostly on vacancies, H and main-group guests in oxides and nitrides, a site's thermodynamic level in HSE06 moved by 0.05 eV in VASP at the same structures (root mean square), by 0.2 in a cell four times as large, and by 0.2 with 60% more starts, which moved a mean of six sites by 0.1. Most hardly moved, and a few by 1 eV or more. Those starts moved HSE06's vertical levels by 0.4 eV, and formation energies in both HSE06 and r²SCAN by 0.2, apart from two sites in Si₃N₄. Where we compared them, HSE06's gaps of such cells lay from about 1.5 eV under measured ones (SiO₂ and AlN) to about 1 over (Nb₂O₅), so whether a level near an edge is in a real film's gap isn't settled.", "check_against_measurements": "In HSE06, eleven vertical levels in amorphous oxides were 0.9 eV from measured absorption, photoemission and detrapping energies (root mean square), which misses our bar of 0.6, though an absorption also has the attraction that these leave out. The error in a change was 1.2 eV, against 2.1 for predicting none. HSE06's thermodynamic levels in two silicate glasses failed against redox potentials in melts: under 80% of pairs were in order, and changes were worse than predicting none. A melt compensates each charge and these cells don't, and the errors follow the defect's charge, by about 1 eV for each unit.", "definitions": "A level is the Fermi level at which two relaxed charges are equal in energy, whatever barrier lies between them. A vertical level keeps the atoms of its first charge, and has no attraction between electron and hole. Each method's edges are its own highest filled and lowest empty levels of the same cell with nothing added. They can be tail states, and they and the film's own traps can lie on the miscoordinated atoms that a fast quench leaves. U is the level at which a charge gains an electron less that at which it loses one. It is given only at sites where every carrier is on or beside the defect, and the spin on the Se changes in both steps with no bond between anions made or broken, so its mean needn't be the difference of the mean levels. A carrier counts as spread if under about half of it lies in a sphere of 15 atoms' volume. So small a cell can't hold a shallow, hydrogen-like state. A state with no unpaired electron is spin-restricted. Each method has its own state of each charge, which is the lowest that it found, except that one with a spread carrier has to be 0.7 eV lower to count, and one with a carrier trapped elsewhere 0.5 eV. Charges that weren't tried can be lower, as the film itself can trap further carriers. A bond is any contact within 0.45 Å of the covalent radii's sum that no third atom bridges at over 80°. Formation energies have the Fermi level at the method's own valence edge, and exchange atoms with trigonal Se and tetragonal In. They leave out what the glass itself gained, where undoing the defect shows a gain. If the Se held all the change, its formal valence would be the charge plus 3. An atom's spin or share is that in its Voronoi cell.", "charges_tried": ["+3", "+2", "+1", "0"], "site": "2 of 6", "place_angstrom": [3.79, 6.86, 1.08], "bonds_of_the_In_that_was_there_in_r2scan": "O at 2.11, O at 2.14, O at 2.17, O at 2.23, O at 2.26 Å", "the_host_cells_atoms_by_number_of_bonds_in_r2scan": {"Ga": {"4": 6, "5": 8, "6": 1}, "In": {"5": 10, "6": 5}, "O": {"3": 24, "4": 36}, "Zn": {"4": 9, "5": 6}}, "structure_before_relaxing_made_from_the_r2scan_host": {"lattice_angstrom": [[10.762, 0.066, 0.097], [0.063, 10.805, 0.177], [0.095, 0.18, 10.939]], "positions_angstrom": {"Ga1": [2.59, 1.94, 9.95], "Ga2": [9.46, 5.18, 1.3], "Ga3": [8.39, 5.13, 3.94], "Ga4": [1.26, 4.55, 8.1], "Ga5": [6.29, 9.72, 11.12], "Ga6": [4.01, 0.73, 1.12], "Ga7": [6.74, 2.55, 2.58], "Ga8": [10.68, 6.8, 5.81], "Ga9": [8.2, 8.57, 4.91], "Ga10": [0.87, 7.82, 10.65], "Ga11": [3.27, 10.95, 4.59], "Ga12": [10.82, 9.31, 8.26], "Ga13": [5.03, 8.96, 6.16], "Ga14": [10.84, 10.17, 5.41], "Ga15": [7.65, 3.0, 7.92], "In16": [9.28, 6.02, 9.02], "In17": [0.11, 2.49, 3.29], "In18": [4.53, 4.32, 8.61], "In19": [1.58, 4.73, 0.12], "In20": [5.02, 1.25, 7.4], "In21": [2.47, 7.81, 7.76], "In22": [6.45, 4.66, 0.59], "In23": [7.12, 6.26, 6.6], "In24": [5.58, 7.35, 9.18], "In25": [9.94, 1.98, 0.24], "In26": [10.5, 1.49, 8.12], "In27": [7.66, 9.73, 8.04], "In28": [9.11, 10.71, 2.88], "In29": [1.54, -0.77, 1.87], "O30": [0.79, 1.58, 9.8], "O31": [6.65, 2.2, 6.33], "O32": [8.01, 4.81, 7.81], "O33": [10.56, 5.55, 7.14], "O34": [3.7, 5.92, 4.23], "O35": [1.93, 3.27, 3.97], "O36": [2.5, 5.78, 7.56], "O37": [8.74, 2.41, 9.47], "O38": [5.19, 3.3, 3.35], "O39": [0.21, 6.23, 1.0], "O40": [3.24, 0.99, 2.78], "O41": [0.17, 4.73, 9.59], "O42": [0.91, 6.65, 4.17], "O43": [9.47, 10.35, 9.03], "O44": [1.7, 10.01, 4.28], "O45": [2.45, 6.85, 10.43], "O46": [6.78, 5.02, 4.88], "O47": [5.78, 6.3, 1.88], "O48": [5.98, 2.78, 8.81], "O49": [10.55, 3.63, 1.44], "O50": [3.52, 1.16, 5.84], "O51": [9.92, 0.97, 4.46], "O52": [4.34, 8.73, 8.19], "O53": [4.11, 3.74, 6.53], "O54": [4.89, 8.53, 10.82], "O55": [5.25, 6.01, 7.52], "O56": [10.02, 9.07, 4.0], "O57": [6.51, 7.97, 5.59], "O58": [0.98, 3.03, 7.03], "O59": [4.65, 9.75, 4.46], "O60": [8.87, 6.41, 2.65], "O61": [7.66, 8.47, 0.38], "O62": [3.41, 2.37, 0.53], "O63": [7.3, 1.08, 3.52], "O64": [8.87, 6.82, 5.34], "O65": [8.54, 0.46, 0.73], "O66": [9.07, 2.29, 6.86], "O67": [7.85, 4.05, 2.41], "O68": [2.81, 10.54, 0.41], "O69": [7.53, 7.61, 8.38], "O70": [5.66, 10.69, 1.51], "O71": [9.84, 4.11, 4.41], "O72": [6.04, 10.35, 6.89], "O73": [6.3, 2.59, 0.79], "O74": [10.92, 0.94, 1.97], "O75": [0.5, 8.24, 6.59], "O76": [1.64, 9.1, 9.21], "O77": [10.29, 7.79, 9.43], "O78": [2.63, 3.78, 9.35], "O79": [3.59, 0.92, 8.82], "O80": [8.37, 5.52, 10.86], "O81": [0.57, 10.71, 7.01], "O82": [2.87, 4.91, 1.76], "O83": [3.44, 7.96, 5.93], "O84": [5.09, 5.59, 10.27], "O85": [6.61, 10.75, 9.64], "O86": [8.71, 9.92, 6.14], "O87": [10.83, 8.96, 1.07], "O88": [7.55, 9.1, 3.23], "O89": [2.63, 8.15, 2.28], "Zn90": [9.31, 9.74, 10.92], "Zn91": [3.38, 3.04, 2.48], "Zn92": [2.5, 2.79, 5.85], "Zn93": [7.36, 7.53, 2.01], "Zn94": [2.01, 5.19, 3.55], "Zn95": [7.1, 1.61, 10.35], "Zn96": [2.75, 7.88, 4.16], "Zn97": [6.07, 10.35, 3.41], "Zn98": [5.56, 3.35, 5.28], "Zn99": [5.35, 5.39, 3.52], "Zn100": [10.04, 3.86, 6.28], "Zn101": [10.63, 7.55, 2.73], "Zn102": [8.13, 1.13, 5.47], "Zn103": [3.49, 9.87, 9.66], "Zn104": [3.84, 5.79, 6.11], "Se105": [3.79, 6.86, 1.08]}}, "gap_in_hse06_ev": 2.61, "gap_in_r2scan_ev": 1.39, "levels": [{"charges": "+3/+2", "above_valence_edge_in_hse06_ev": 1.95, "below_conduction_edge_in_hse06_ev": 0.66, "above_valence_edge_in_r2scan_ev": 0.69}, {"charges": "+2/+1", "above_valence_edge_in_hse06_ev": 0.1, "below_conduction_edge_in_hse06_ev": 2.52, "above_valence_edge_in_r2scan_ev": -0.61}, {"charges": "+1/0", "above_valence_edge_in_hse06_ev": 3.2, "below_conduction_edge_in_hse06_ev": -0.58, "above_valence_edge_in_r2scan_ev": 2.22, "notes_on_hse06": ["Here it lies above the conduction edge, so charge 0 is at best metastable."]}, {"charges": "+3/+1", "above_valence_edge_in_hse06_ev": 1.02, "below_conduction_edge_in_hse06_ev": 1.59, "above_valence_edge_in_r2scan_ev": 0.04}], "vertical_levels": [{"from_charge": "+2", "to_charge": "+3", "above_valence_edge_in_hse06_ev": -0.95, "below_conduction_edge_in_hse06_ev": 3.56, "notes_on_hse06": ["Here it lies within the valence band."]}, {"from_charge": "+2", "to_charge": "+1", "above_valence_edge_in_hse06_ev": 1.38, "below_conduction_edge_in_hse06_ev": 1.24}, {"from_charge": "0", "to_charge": "+1", "above_valence_edge_in_hse06_ev": 0.95, "below_conduction_edge_in_hse06_ev": 1.66}], "u_by_charge_in_hse06_ev": {"+2": -1.85, "+1": 3.1}, "states_in_hse06": [{"charge": "+3", "unpaired_electrons": 0, "lowest_of_the_charges_tried_at_fermi_levels": "below 1.02 eV", "formation_energy_in_r2scan_ev": 1.83, "correction_included_in_hse06_ev": 1.03, "bonds_of_the_added_Se": "O at 1.60, O at 1.64, O at 1.66, O at 1.67 Å", "unpaired_electrons_tried_in_either_method": [0, 2], "starts": {"HSE06": 1, "r²SCAN": 22}, "largest_force_ev_per_angstrom": 0.025, "relaxed_positions_of_atoms_that_moved_over_0.15_angstrom": {"Ga1": [2.41, 1.92, 10.09], "Ga2": [9.79, 5.43, 1.17], "Ga3": [8.27, 5.34, 3.93], "Ga5": [6.96, 10.06, 11.32], "Ga6": [4.17, 0.53, 1.16], "Ga7": [6.41, 2.15, 2.53], "Ga10": [1.06, 7.86, 10.66], "Ga12": [11.06, 9.24, 8.19], "In16": [9.4, 6.09, 8.93], "In17": [-0.15, 2.63, 3.29], "In19": [1.54, 4.34, 0.2], "In20": [4.87, 1.29, 7.29], "In21": [3.33, 7.57, 8.3], "In22": [7.03, 4.23, 0.48], "In24": [6.25, 7.22, 9.85], "In25": [9.53, 2.01, 0.33], "In26": [10.73, 1.42, 8.03], "In28": [8.93, 10.7, 2.96], "In29": [1.38, -0.4, 1.84], "O30": [0.54, 1.71, 9.88], "O34": [3.78, 6.07, 4.31], "O37": [8.1, 2.86, 9.95], "O39": [0.65, 6.2, 0.85], "O40": [3.18, 0.79, 2.71], "O42": [1.03, 6.75, 4.25], "O43": [9.63, 10.3, 8.91], "O44": [1.65, 9.9, 4.18], "O45": [2.93, 7.1, 10.76], "O46": [6.71, 5.02, 5.01], "O47": [6.96, 5.44, 2.41], "O48": [5.79, 2.76, 8.65], "O50": [3.49, 1.2, 5.7], "O52": [4.75, 8.56, 9.39], "O54": [5.13, 7.22, 12.31], "O55": [5.17, 6.18, 7.72], "O59": [4.46, 9.54, 4.4], "O60": [9.28, 6.41, 2.63], "O61": [7.49, 8.16, 0.19], "O62": [2.51, 2.63, 0.83], "O63": [7.01, 0.72, 3.5], "O65": [8.43, -0.08, 0.71], "O66": [9.05, 2.23, 7.19], "O67": [7.92, 2.84, 1.76], "O68": [2.75, 10.76, 0.4], "O69": [7.73, 7.57, 8.34], "O70": [5.4, 9.94, 1.44], "O71": [9.48, 4.05, 4.47], "O72": [5.77, 10.22, 7.17], "O73": [5.42, 1.86, 0.92], "O74": [10.57, 1.04, 1.98], "O75": [0.12, 8.38, 6.44], "O76": [1.88, 8.9, 9.18], "O77": [10.38, 7.88, 9.57], "O79": [3.48, 1.03, 8.85], "O80": [8.57, 5.77, 10.86], "O81": [0.8, 10.69, 6.95], "O82": [3.03, 5.29, 1.83], "O83": [3.49, 8.15, 6.34], "O84": [5.66, 5.27, 10.29], "O86": [8.53, 9.97, 6.11], "O87": [11.05, 8.95, 1.14], "O88": [7.55, 8.82, 3.15], "O89": [2.69, 7.98, 2.28], "Zn90": [9.53, 9.46, 10.72], "Zn91": [3.29, 2.81, 2.62], "Zn93": [7.53, 7.28, 1.93], "Zn94": [2.09, 5.22, 3.76], "Zn95": [6.46, 1.75, 10.18], "Zn96": [2.74, 7.96, 4.49], "Zn97": [5.96, 9.85, 3.3], "Zn100": [9.8, 3.91, 6.38], "Zn101": [10.76, 7.72, 2.84], "Zn103": [3.57, 10.04, 9.69], "Se105": [3.45, 6.85, 1.37]}}, {"charge": "+2", "unpaired_electrons": 1, "carriers": "on or beside the defect", "formation_energy_in_r2scan_ev": 2.52, "correction_included_in_hse06_ev": 0.39, "bonds_of_the_added_Se": "O at 1.65, O at 1.69, O at 1.75 Å", "atoms_with_most_spin": [{"atom": "O82", "spin": 0.35, "from_the_added_atom_angstrom": 2.4, "bonds": "Zn at 2.01, Zn at 2.08, In at 2.08 Å"}, {"atom": "Se105", "spin": 0.19}, {"atom": "O54", "spin": 0.19, "from_the_added_atom_angstrom": 1.6, "bonds": "Se at 1.65, In at 2.32 Å"}], "other_minima": [{"uncorrected_energy_over_this_in_hse06_ev": 0.16, "unpaired_electrons": 1}], "unpaired_electrons_tried_in_either_method": [1], "starts": {"HSE06": 3, "r²SCAN": 24}, "largest_force_ev_per_angstrom": 0.009, "relaxed_positions_of_atoms_that_moved_over_0.15_angstrom": {"Ga1": [2.6, 2.15, 9.81], "Ga5": [6.97, 10.33, 11.28], "Ga12": [11.01, 9.24, 8.2], "Ga13": [5.13, 9.04, 5.9], "In18": [4.69, 4.47, 8.63], "In19": [1.54, 4.59, 0.23], "In21": [3.19, 7.63, 8.05], "In23": [6.98, 6.33, 6.68], "In24": [6.05, 7.58, 9.82], "O32": [7.84, 4.86, 7.88], "O34": [3.63, 6.05, 4.32], "O36": [2.28, 5.96, 7.35], "O40": [3.07, 0.94, 2.74], "O41": [0.27, 4.89, 9.6], "O43": [9.59, 10.3, 8.93], "O44": [1.72, 9.83, 4.21], "O45": [2.65, 6.9, 10.79], "O47": [5.98, 6.16, 2.05], "O52": [4.6, 8.73, 8.97], "O54": [4.74, 8.25, 11.61], "O55": [5.03, 6.21, 7.5], "O59": [4.66, 9.77, 4.27], "O61": [7.41, 8.39, 0.21], "O65": [8.5, 0.09, 0.66], "O68": [2.77, 10.34, 0.53], "O72": [5.93, 10.25, 6.99], "O74": [10.76, 0.95, 1.9], "O75": [0.18, 8.35, 6.45], "O76": [1.76, 8.82, 9.17], "O77": [10.24, 7.82, 9.57], "O78": [2.73, 3.98, 9.33], "O82": [2.8, 4.82, 1.86], "O83": [3.44, 8.39, 6.15], "O84": [5.38, 5.66, 10.21], "O85": [6.74, 10.92, 9.57], "O89": [2.58, 7.89, 2.28], "Zn90": [9.42, 9.38, 10.72], "Zn95": [6.93, 1.95, 10.14], "Zn96": [2.58, 7.87, 4.48], "Zn103": [3.35, 10.0, 9.69], "Zn104": [3.75, 5.57, 6.12], "Se105": [3.57, 6.98, 1.26]}}, {"charge": "+1", "unpaired_electrons": 0, "carriers": "on or beside the defect", "lowest_of_the_charges_tried_at_fermi_levels": "above 1.02 eV", "formation_energy_in_r2scan_ev": 1.91, "correction_included_in_hse06_ev": 0.05, "bonds_of_the_added_Se": "O at 1.67, O at 1.71, O at 1.76 Å", "unpaired_electrons_tried_in_either_method": [0, 2], "starts": {"HSE06": 1, "r²SCAN": 35}, "largest_force_ev_per_angstrom": 0.038, "relaxed_positions_of_atoms_that_moved_over_0.15_angstrom": {"Ga1": [2.49, 2.04, 10.07], "Ga2": [9.81, 5.57, 1.31], "Ga3": [8.25, 5.33, 3.98], "Ga5": [6.97, 9.76, 11.3], "Ga6": [4.31, 0.55, 1.1], "Ga7": [6.49, 2.17, 2.54], "Ga10": [1.03, 7.89, 10.54], "Ga12": [11.05, 9.23, 8.1], "In17": [-0.14, 2.62, 3.24], "In18": [4.71, 4.25, 8.8], "In19": [1.81, 4.74, 0.19], "In20": [4.92, 1.35, 7.29], "In21": [3.09, 7.47, 8.33], "In22": [7.06, 4.22, 0.56], "In23": [7.0, 6.28, 6.72], "In24": [6.04, 7.15, 9.69], "In25": [9.93, 2.6, 0.15], "In26": [10.81, 1.42, 7.96], "In28": [8.95, 10.74, 2.88], "In29": [1.45, -0.3, 1.79], "O30": [0.65, 1.64, 9.82], "O32": [7.85, 4.84, 7.97], "O33": [10.42, 5.5, 7.2], "O34": [3.72, 5.85, 4.51], "O36": [2.22, 5.87, 7.32], "O37": [8.3, 2.83, 9.95], "O39": [0.53, 6.54, 1.07], "O40": [3.32, 0.84, 2.64], "O41": [0.21, 4.59, 9.67], "O42": [1.0, 6.66, 4.33], "O43": [9.69, 10.38, 8.84], "O44": [1.56, 10.25, 4.09], "O45": [2.42, 6.68, 10.16], "O46": [6.7, 5.04, 5.05], "O47": [6.96, 5.29, 2.45], "O48": [5.96, 2.6, 8.78], "O49": [10.69, 3.95, 1.57], "O50": [3.55, 1.22, 5.66], "O52": [4.57, 8.53, 9.37], "O53": [4.23, 3.6, 6.65], "O54": [5.13, 7.37, 13.45], "O55": [5.1, 6.1, 7.84], "O59": [4.47, 9.59, 4.47], "O60": [9.17, 6.47, 2.76], "O61": [7.08, 7.81, 0.27], "O62": [2.56, 2.86, 0.77], "O63": [7.03, 0.71, 3.51], "O65": [8.31, -0.26, 0.73], "O66": [9.12, 2.28, 7.18], "O67": [8.03, 2.83, 1.78], "O68": [2.86, 10.93, 0.34], "O70": [5.41, 9.88, 1.43], "O71": [9.49, 4.03, 4.45], "O72": [5.81, 10.27, 7.2], "O73": [5.59, 1.85, 0.88], "O74": [10.57, 1.16, 1.81], "O75": [0.13, 8.39, 6.35], "O76": [1.83, 9.09, 9.09], "O77": [10.44, 7.8, 9.36], "O78": [2.74, 3.82, 9.25], "O79": [3.47, 1.13, 8.76], "O80": [8.68, 5.64, 10.93], "O81": [0.8, 10.71, 6.84], "O82": [3.06, 5.59, 1.88], "O83": [3.47, 8.18, 6.39], "O84": [5.62, 5.23, 10.45], "O85": [6.83, 10.62, 9.7], "O86": [8.55, 9.97, 6.09], "O87": [11.2, 9.23, 0.87], "O88": [7.54, 8.8, 3.19], "O89": [2.61, 8.15, 2.59], "Zn90": [9.95, 10.23, 10.72], "Zn91": [3.31, 2.84, 2.58], "Zn93": [7.27, 7.2, 2.07], "Zn94": [2.07, 5.19, 3.69], "Zn95": [6.86, 1.57, 10.29], "Zn96": [2.85, 7.74, 4.59], "Zn97": [5.93, 9.8, 3.31], "Zn101": [10.84, 7.68, 2.89], "Zn103": [3.49, 10.11, 9.57], "Zn104": [3.84, 5.54, 6.33], "Se105": [3.64, 7.22, 1.59]}}, {"charge": "0", "unpaired_electrons": 1, "carriers": "on or beside the defect", "formation_energy_in_r2scan_ev": 4.14, "bonds_of_the_added_Se": "O at 1.68, O at 1.74 Å", "atoms_with_most_spin": [{"atom": "Se105", "spin": 0.57}, {"atom": "O54", "spin": 0.17, "from_the_added_atom_angstrom": 1.7, "bonds": "Se at 1.68, In at 2.28 Å"}, {"atom": "O89", "spin": 0.11, "from_the_added_atom_angstrom": 1.7, "bonds": "Se at 1.74, Zn at 2.12, In at 2.21 Å"}], "unpaired_electrons_tried_in_either_method": [1], "starts": {"HSE06": 2, "r²SCAN": 35}, "largest_force_ev_per_angstrom": 0.032, "relaxed_positions_of_atoms_that_moved_over_0.15_angstrom": {"Ga1": [2.62, 2.11, 9.84], "Ga2": [9.67, 5.23, 1.27], "Ga5": [6.99, 10.25, 11.38], "Ga10": [1.02, 7.79, 10.59], "Ga12": [10.98, 9.28, 8.16], "In18": [4.73, 4.43, 8.67], "In19": [1.81, 4.81, 0.11], "In20": [4.96, 1.33, 7.29], "In21": [3.08, 7.5, 8.21], "In22": [6.65, 4.64, 0.72], "In23": [6.96, 6.33, 6.71], "In24": [6.01, 7.58, 9.9], "O32": [7.84, 4.86, 7.9], "O33": [10.4, 5.55, 7.2], "O35": [1.83, 3.19, 4.09], "O36": [2.2, 5.9, 7.24], "O39": [0.41, 6.25, 1.04], "O40": [3.09, 0.89, 2.68], "O45": [2.51, 6.78, 10.18], "O47": [6.09, 6.14, 2.02], "O52": [4.63, 8.68, 8.91], "O54": [4.89, 8.51, 11.66], "O55": [5.0, 6.15, 7.52], "O61": [7.51, 8.35, 0.24], "O62": [3.51, 2.28, 0.41], "O65": [8.52, 0.07, 0.69], "O67": [7.83, 3.96, 2.57], "O70": [5.71, 10.84, 1.57], "O72": [5.9, 10.32, 7.02], "O73": [6.46, 2.6, 0.79], "O75": [0.14, 8.37, 6.43], "O76": [1.74, 9.01, 9.1], "O78": [2.77, 3.93, 9.29], "O79": [3.53, 1.02, 8.72], "O80": [8.5, 5.58, 10.9], "O82": [2.69, 4.59, 1.9], "O83": [3.4, 8.3, 6.26], "O84": [5.51, 5.6, 10.22], "O86": [8.57, 9.98, 6.07], "O89": [2.67, 8.3, 2.47], "Zn90": [9.48, 9.38, 10.72], "Zn91": [3.31, 2.9, 2.53], "Zn95": [6.97, 1.85, 10.13], "Zn96": [2.55, 7.91, 4.55], "Zn103": [3.42, 10.02, 9.58], "Zn104": [3.74, 5.56, 6.12], "Se105": [3.9, 7.32, 1.71]}}]}